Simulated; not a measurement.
{"formula": "Cu2CdSiS4", "space_group": "Pmn2_1", "property": "the band gap in the modified Becke–Johnson potential, a semilocal stand-in for a hybrid", "method": {"name": "the mBJ potential, starting from the crystal as relaxed in r²SCAN", "program": "VASP 6.6.1", "run_in": "mBJ", "in_general": "Tran and Blaha's potential (2009) is made for gaps. It is self-consistent on the ground state's structure and magnetic order, without spin–orbit coupling. In our tests against measured gaps, it erred by 0.2 eV without bias for 29 common s–p semiconductors, where r²SCAN was 0.55 too low. mBJ averaged 0.7 too low for wide-gap insulators, 0.4 for empty d shells and 1.3 for copper(I). Open d shells can be far off. VASP gives the potential and its levels, and our own scripts find the band edges.", "caveats": ["The authors of mBJ fitted its two parameters to the measured band gaps of 23 solids, and this crystal may have been among them."]}, "values": {"band_gap_in_mBJ_in_eV": 1.87, "excess_of_the_least_direct_gap_over_the_band_gap_in_mBJ_in_eV": 0}, "structure": {"cell": {"a": 7.611, "b": 6.44, "c": 6.239}, "sites": [["Cu", "4b", 0.2484, 0.1752, 0], ["Cd", "2a", 0, 0.3468, 0.4969], ["Si", "2a", 0, 0.6809, 0.9934], ["S", "2a", 0, 0.359, 0.9042], ["S", "2a", 0, 0.7086, 0.3361], ["S", "4b", 0.2238, 0.8405, 0.8653]], "relaxed_in": "r²SCAN", "starting_structure": "a calculated one from the Materials Project"}, "notes_on_the_results": {"notes": ["Band gap in mBJ, by VASP, on the structure that r²SCAN gave: 1.87 eV, direct, at Γ.", "The potential's strength c, which follows from the cell's mean of |∇ρ|/ρ, is 1.26. Becke and Johnson's own potential has c = 1.", "Band gap in r²SCAN itself, by our DFT code in the ground state: 1.44 eV, direct, at Γ."]}, "run_times": {"this_calculation": ["VASP, mBJ ground state and band-edge search (16 atoms, 36 k-points): 6.8 min on 16 vCPUs (Intel Xeon)."]}}